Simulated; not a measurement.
{"formula": "Zn2VO(PO4)2", "space_group": "I4cm", "property": "core-level binding energy in X-ray photoemission", "of": {"line": "Zn 2p3/2"}, "method": {"name": "HSE06 without the valence electrons' spin–orbit coupling, with a core electron taken out of one atom in a supercell of 56 atoms, and the valence electrons relaxed (ΔSCF)", "program": "dft", "known_error": "In our tests without moments, this calculation in HSE06 put 15 measured lines of elements past Ti too low by 0.4 to 2.8 eV, so only differences between one element's crystals should be set against measurements."}, "notes": ["The spins were started in the crystal's antiferromagnetic order, but without its U.", "Counted from the valence band's top, an energy tells as much of that top as of the atom's charge, and a spectrum that is counted from the Fermi level would lie higher.", "The energies are the calculation's own, with no measured line to set their scale. In the supercell, the DFT code's search for a lower state of the electrons was off. Satellites, vibrations and surfaces are left out.", "The remaining notes are on the crystal's structure and ground state.", "r²SCAN+U can choose the wrong magnetic order, or give one to a crystal that really has none.", "A U can give moments to a compound with one d electron that really has none, as it does the metal SrVO₃, and VO₂, whose ions really pair."], "values": {"binding_energy_from_the_valence_band_top_eV": 1017.42, "counted_from": "the valence band's top"}, "structure": {"cell": {"a": 8.91, "c": 9.07}, "sites": [["Zn", "8c", 0.1182, 0.6182, 0], ["V", "4a", 0, 0, 0.164], ["P", "8c", 0.1937, 0.6937, 0.6448], ["O", "4a", 0, 0, 0.3382], ["O", "8c", 0.105, 0.605, 0.5275], ["O", "8c", 0.1493, 0.6493, 0.797], ["O", "16d", 0.1354, 0.173, 0.6121]], "relaxed_in": "r²SCAN+U (U = 1 eV on V)", "starting_structure": "a measured one from the Crystallography Open Database"}, "ground_state": {"method": "r²SCAN+U", "program": "dft", "energy_above_hull_meV_per_atom": 5, "magnetic_order": "antiferromagnetic"}, "notes_on_the_results": {"notes": ["The same calculation in plain r²SCAN gives 1024.22 eV. Part of that difference is the core's own, and alike in all of the element's crystals.", "The hole leaves the supercell charged. The DFT code adds 0.75 eV for its periodic images, with the electrons' permittivity of 2.9 to 3.1 that it gives in PBEsol+U."]}, "run_times": {"this_property": ["HSE06 single point (28 atoms, 16 k-points, spin-polarised): 3.1 min on 16 vCPUs (AMD EPYC).", "PBEsol+U DFPT permittivity and Born charges with their ground state (28 atoms, 3×3×3 k-mesh, further k-points of its own for the field's response, spin-polarised): 48 s on 16 vCPUs (AMD EPYC).", "pydefect, image-charge correction: 2 s on 4 vCPUs (AMD EPYC).", "HSE06 ΔSCF core-level binding energy from a ground state and a core-hole run (56 atoms, 8 k-points, spin-polarised): 19 min on 32 vCPUs (AMD EPYC).", "r²SCAN+U single point (28 atoms, 16 k-points, spin-polarised): 19 s on 4 vCPUs (AMD EPYC).", "r²SCAN single point (28 atoms, 16 k-points, spin-polarised): 38 s on 4 vCPUs (AMD EPYC).", "r²SCAN ΔSCF core-level binding energy from a ground state and a core-hole run (56 atoms, 8 k-points, spin-polarised): 2.5 min on 16 vCPUs (AMD EPYC).", "Together these used 12 vCPU-hours."]}}